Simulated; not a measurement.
{"formula": "Mg3(BO3)2", "space_group": "Pnnm", "property": "point defect", "of": {"defect": "interstitial H"}, "method": {"name": "r²SCAN supercell at one k-point, searched from several starting structures in PBEsol, corrected for its size, and set against HSE06's band edges", "program": "VASP 6.6.1, with our DFT code for the band edges and the permittivity, and pydefect 0.10.1 for the correction", "known_error": "Hydrogen's levels were 0.07 eV from measured ones on average in eight semiconductors, though in wide gaps it came out deep where a shallow state is also seen; formation energies were 0.5 eV off for Schottky and Frenkel pairs, nearly all in halides, and a like calculation of neutral oxygen vacancies was 0.8 eV off."}, "notes": ["Charges from +1 to −1 were calculated, in a supercell of 88 atoms whose images lie 10.0 Å apart. There, at one mean-value k-point, away from Γ, VASP relaxed eleven defect structures with PBEsol, and then, with r²SCAN, the best at each charge that the defect held. A relaxation stops, often at its first step in the second functional, once it is predicted to gain under 4 meV more in the first or 8 meV in the second, and that gain is counted. One that runs out of steps may have up to 50 meV left. The size correction (after Kumagai and Oba) uses a static permittivity of 7.0 to 7.4 by axis.", "Only its likeliest places were calculated, so a lower one may have been missed. Only the nearest neighbours are listed, so longer bonds may be left out. HSE06 often makes so wide a gap too narrow, by a few tenths of an eV or, in the widest, by over 2 eV, so levels may lie further from one edge or both than is given, and one just inside the true gap may be missed. The edges' error also passes into the formation energies of charged states, and of those with a shallow or localised carrier.", "The remaining notes are on the crystal's structure and ground state.", "The gap in r²SCAN is typically 20 to 30% too narrow, by our tests."], "structure": {"cell": {"a": 4.499, "b": 5.39, "c": 8.411}, "sites": [["Mg", "2a", 0, 0, 0], ["Mg", "4f", 0, 0.5, 0.1867], ["B", "4g", 0.4539, 0.2555, 0], ["O", "4g", 0.2508, 0.6793, 0], ["O", "8h", 0.2019, 0.7044, 0.3609]], "relaxed_in": "r²SCAN", "starting_structure": "a measured one from the Crystallography Open Database"}, "values": {"host_band_gap_eV": 7.27, "stable_charges": [1, -1], "transition_levels": [{"charges": "+1/-1", "above_valence_band_eV": 4.47, "below_conduction_band_eV": 2.79}], "formation_energy_with_fermi_level_at_valence_band_top_eV": {"+1": -1.63, "-1": 7.32}, "formation_energy_with_fermi_level_in_mid_gap_eV": 2.0, "growth_for_these_energies": {"favours_the_defect": "most", "chemical_potentials_from_elements_at_0_K_eV": {"H": -0.71}, "in_equilibrium_with": ["H₂ gas at 1000 K and 1 bar"]}}, "ground_state": {"method": "r²SCAN", "program": "our DFT code", "energy_above_hull_meV_per_atom": 0, "magnetic_order": "none"}, "notes_on_the_results": {"notes": ["Aligned by the mean electrostatic potential, HSE06's valence-band top lies 0.90 eV below r²SCAN's, and its conduction-band bottom 0.19 eV above r²SCAN's, whose gap is 6.18 eV with the supercell's settings. Unless it is said below, a deep level stays put while those edges move, so its depth changes by that edge's shift.", "The level (+1/−1) takes more than one electron at once (negative U), and there the charge 0 lies 1.30 eV higher.", "At a charge of +1, it has 1 O at 1.00 Å. At a charge of −1, it has 2 B at 1.25 Å.", "With the Fermi level at the valence-band top, the formation energy is 4.14 eV at a charge of 0. By these runs that charge is never stable.", "H₂ is taken as no richer than at 1000 K and 1 bar, and all else is at 0 K. Steam and hydrogen's other gaseous compounds are counted only as solids at 0 K, so in a crystal that hydrogen reduces easily the true formation energy is higher. With the Fermi level less than 1.63 eV above the valence-band top its energy is below zero, so it would form until it had pushed the Fermi level back."]}, "run_times": {"this_property": ["Our DFT code, r²SCAN single point (22 atoms, 48 k-points): 7 s on 4 vCPUs (AMD EPYC).", "Our DFT code, HSE06 single point with band energies (22 atoms, 32 k-points, bands at 1 k-point): 38 s on 16 vCPUs (AMD EPYC).", "Our DFT code, r²SCAN single point with band energies (22 atoms, 108 k-points, bands at 4 k-points): 11 s on 4 vCPUs (AMD EPYC).", "Our DFT code, r²SCAN DFPT Γ-point phonons, permittivity and Born charges with their ground state (22 atoms, 48 k-points, further k-points of its own for the field's response): 25 s on 16 vCPUs (AMD EPYC).", "pydefect, finite-size charge corrections, 11 runs: 2 to 3 s each on 4 vCPUs (AMD EPYC), summing to 30 s.", "Its runs, timed or not, include those on the perfect crystal, and any on an element, but not those behind its hull of competing phases."]}}